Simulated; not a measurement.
{"formula": "Cs2Ce(AsO4)2", "space_group": "I4_1/amd", "property": "relaxed structure and formation energy", "method": {"name": "r²SCAN", "program": "dft", "known_error": "On oxides and halides in our tests, it missed measured formation enthalpies by 0.07 eV per atom and volumes by 1% on average. Its competing phases and elements may have used any of our builds. Put on one zero, their energies agreed within 0.13 meV per atom in nine of ten, but about one magnetic run in fifty ended in another state."}, "notes": ["A learned potential took the relaxation's first steps, and DFT finished it. No distortion of lower symmetry was looked for, except any that an order of spins or orbitals brings, so the crystal may be unstable against one.", "The hull is built from a list of measured and predicted phases of these elements, in the same method. Most of those were relaxed by a learned potential and then loosely by DFT, which in a few left the potential's cell as it was.", "A label such as O1 counts that element's sites, in the structure's order.", "The formation energy is relative to bcc Cs, fcc Ce, black As (not its usual form) and O₂ molecules.", "Our list of phases has no other structure of this formula, so none was compared.", "The gap in r²SCAN is typically 20 to 30% too narrow, by our tests."], "values": {"formation_energy_eV_per_atom": -2.149, "energy_above_hull_meV_per_atom": 0, "cohesive_energy_eV_per_atom": 4.75, "band_gap_eV": 1.76, "gap_is_direct": true, "least_direct_gap_eV": 1.76, "density_g_per_cm3": 4.65, "volume_Å3_per_atom": 18.79, "magnetic_order": "none", "dimensions_of_bonding": 3, "is_polar": false, "nearest_neighbours_Å": {"As–O": 1.69, "Ce–O": 2.32, "Cs–O": 2.98}, "neighbours": {"Cs": "8 O (4 at 2.98 and 4 at 3.51 Å) [4 more O at 4.14 Å]", "Ce": "8 O (4 at 2.32 and 4 at 2.49 Å)", "As": "4 O at 1.69 Å [AsO₄ tetrahedron, angles 101 to 112°]", "O1": "1 As at 1.69 Å, 1 Ce at 2.32 Å and 2 Cs at 3.51 Å", "O2": "1 As at 1.69 Å, 1 Ce at 2.49 Å and 2 Cs at 2.98 Å"}, "shortest_distances_of_other_pairs_Å": {"Cs–Cs": 3.65}, "lowest_mixture_of_other_formulas": [{"formula": "Cs5As3O10", "space_group": "P2_12_12_1", "share_of_atoms": 0.462, "formation_energy_eV_per_atom": -1.785, "structure_is_by_analogy": true}, {"formula": "CsCe2(AsO4)3", "space_group": "R-3c", "share_of_atoms": 0.462, "formation_energy_eV_per_atom": -2.246, "structure_is_by_analogy": true}, {"formula": "CeO2", "space_group": "Fm-3m", "share_of_atoms": 0.077, "formation_energy_eV_per_atom": -3.718, "structure_is_from": "the Materials Project"}], "energy_above_that_mixture_meV_per_atom": -2}, "structure": {"origin_choice": 2, "cell": {"a": 7.29, "c": 18.385}, "sites": [["Cs", "8c", 0, 0, 0], ["Ce", "4b", 0, 0.25, 0.375], ["As", "8e", 0, 0.25, 0.2008], ["O", "16h", 0, 0.0638, 0.6041], ["O", "16h", 0, 0.0719, 0.2594]], "relaxed_in": "r²SCAN", "before_relaxation": {"source": "a guess, made by putting other elements into another crystal's structure, and relaxing or resizing it with learned potentials", "space_group": "I4_1/amd", "origin_choice": 2, "cell": {"a": 7.301, "c": 18.495}, "sites": [["Cs", "8c", 0, 0, 0], ["Ce", "4b", 0, 0.25, 0.375], ["As", "8e", 0, 0.25, 0.2024], ["O", "16h", 0, 0.0617, 0.602], ["O", "16h", 0, 0.0703, 0.2605]]}}, "notes_on_the_results": {"notes": ["Through its 8 O, Ce shares edges with 2 As, and corners with 4 As. Through its 4 O, As shares an edge with 1 Ce, and corners with 2 Ce. That count leaves out Cs.", "The relaxed crystal is itself among the listed phases, one built by analogy with a form of Cs₂ThAs₂O₈.", "No moments survive from a start with parallel spins.", "The band gap is direct, at the zone-boundary point k = (0.5, 0, 0.5). The conduction bands are as low at the zone-boundary point k = (0.5, 0.5, 0), to within 0.01 eV. Here k is in the reciprocal axes of the conventional cell."]}, "run_times": {"relaxation_and_ground_state": ["The learned potential PET-MAD, first guess at the structure, which DFT may not use (26 atoms): 14 s on 4 vCPUs (Intel Xeon).", "r²SCAN single point, 2 runs (26 atoms): 29 s (75 k-points) and 42 s (32 k-points, spin-polarised) on 4 vCPUs (Intel Xeon).", "r²SCAN relaxation (26 atoms, 32 k-points, 6 steps): 25 s on 16 vCPUs (Intel Xeon).", "r²SCAN single point with band energies, 2 runs (26 atoms, 32 k-points): 15 s (bands at 41 k-points) and 17 s (bands at 27 k-points) on 16 vCPUs (Intel Xeon).", "Together these used 21 vCPU-minutes."]}}